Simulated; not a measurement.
{"formula": "YAlO3", "space_group": "R-3c", "property": "lattice thermal conductivity", "of": {"temperature_K": 600}, "method": {"name": "the phonons' Boltzmann equation with three-phonon, four-phonon and isotope scattering, and wave-like tunnelling between branches, on forces from r²SCAN", "program": "The DFT code, phono3py 4.13 and FourPhonon 1.3, with our own scripts for the force constants", "known_error": "In our tests near 300 K, some in PBEsol, crystals that were too anharmonic for this method or had imaginary modes came out at 0.3 to 4 times the measured value."}, "notes": ["The crystal is taken as perfectly ordered, and any mixing of its elements on one kind of site, as in a solid solution, would usually lower the conductivity, and greatly if their masses differ widely.", "Wavevectors q are in the reciprocal axes of the conventional cell.", "The remaining notes are on the crystal's structure and ground state.", "The gap in r²SCAN is typically 20 to 30% too narrow, by our tests."], "caution": "Some of these results are doubtful; see the notes after them.", "values": {"conductivity_W_per_m_K": null}, "structure": {"cell": {"a": 5.261, "c": 12.638}, "sites": [["Y", "6a", 0, 0, 0.25], ["Al", "6b", 0, 0, 0], ["O", "18e", 0.4264, 0, 0.25]], "relaxed_in": "r²SCAN", "starting_structure": "a calculated one from the Open Quantum Materials Database"}, "ground_state": {"method": "r²SCAN", "program": "dft", "energy_above_hull_meV_per_atom": 26, "magnetic_order": "none"}, "notes_on_the_results": {"notes": ["The conductivity isn't settled, since at 600 K the calculated widths of its phonons are on average 11.8% of their frequencies, and we trust this perturbation theory only up to 8%. Without four-phonon scattering, whose calculated rates are unsure once they are so high, the mean width would be 6.7%. The fitted force constants give no imaginary phonon.", "The solution itself came to 2.64 W/(m K), as a mean over directions. That and the figures below may be far off, and count as no values. In our tests, crystals that were too anharmonic mostly came out at 0.4 to 0.9 times their measured conductivities, but CuI at 4 times. The force constants were fitted to the forces in 96 randomly displaced supercells, with Born charges found by perturbation theory with r²SCAN.", "By direction, the solution came to 2.51 W/(m K) in the plane of a and b, and 2.91 along c.", "The heat capacity is 3.74 MJ/(m³ K). In displacements as large as classical thermal motion's, the cubic forces are 16% of the harmonic ones. The strongest bonds set that figure, which says little of a loosely held atom. Over all the modes, most of which carry little heat, the phonons' widths are on average 11.8% of their frequencies, and would be 6.7% without four-phonon scattering. Four-phonon collisions make 27% of the scattering of those that carry the heat.", "Half of the heat is carried by phonons below 362 cm⁻¹, and nine tenths below 607, in a spectrum that reaches 788. Half is carried by free paths of over 0.78 nm, in modes that hold 13% of the heat capacity. Half is carried by phonons that are faster than 3.2 km/s, and half by those that live longer than 0.28 ps. These medians follow whichever modes still carry the heat, so more scattering can raise them.", "By frequency, in steps of 100 cm⁻¹ from zero, the shares of the heat are 19, 12, 8, 19, 18, 12 and 9%, with 2% above 700. By branch, counted from the lowest at each wavevector, the first 6 carry 3, 7, 4, 2, 10 and 3%, and the other 24 together 71%.", "These are the 8 modes with the largest shares of the heat on this mesh of 1,215 wavevectors, each with its number of equivalent wavevectors, its frequency, speed and lifetime, and their joint share: branch 5 at q = (1/9, 0, 0), ×6, 69 cm⁻¹, 7.7 km/s, 3.0 ps, 4.4%; branch 5 at q = (0, 1/9, 1/5), ×6, 78 cm⁻¹, 7.5 km/s, 2.1 ps, 2.4%; branch 5 at q = (1/9, 0, 1/5), ×6, 82 cm⁻¹, 7.7 km/s, 0.95 ps, 1.1%; branch 2 at q = (1/9, 0, 0), ×6, 38 cm⁻¹, 4.8 km/s, 1.9 ps, 1.1%; branch 2 at q = (0, 1/9, 1/5), ×6, 48 cm⁻¹, 4.9 km/s, 1.7 ps, 0.8%; branch 2 at q = (1/9, 0, 1/5), ×6, 46 cm⁻¹, 4.3 km/s, 1.9 ps, 0.7%; branch 2 at q = (0, 1/9, 2/5), ×6, 64 cm⁻¹, 4.1 km/s, 1.8 ps, 0.5%; branch 2 at q = (0, 0, 1/5), ×2, 25 cm⁻¹, 4.7 km/s, 0.06 ps, 0.5%. The modes nearest Γ also stand for the longer waves that the mesh misses, so their shares, and those of the lowest frequencies, depend on the mesh. The four-phonon rates are sampled at random, so the lifetime and share of a mode that is scattered mostly that way can be far off.", "It would be 39% higher without four-phonon scattering, the same with one isotope of each element, and the same by relaxation times. Tunnelling between modes gives 37% of it, or 0.98 W/(m K), which is left out of the shares of the heat above. Our own correction for the longest sound waves, which phono3py's mesh samples poorly, gives 3% of the conductivity. In grains of 100 nm, whose walls scatter every phonon, it is 2.59 W/(m K), or 98% as much. Of the heat in those grains, tunnelling aside, half is carried below 368 cm⁻¹ and nine tenths below 608, and the lowest three branches carry 14%. With the bulk crystal's tunnelling, the conductivity within such a grain is 2.45 W/(m K) along a, 2.45 along b and 2.87 along c. Tunnelling isn't calculated again for the mean values without four-phonon scattering, with one isotope of each element and in grains, but is held at 0.98 W/(m K).", "By the fitted force constants, the lowest optical mode at Γ is 34 cm⁻¹, with 76% of its kinetic energy on O and 24% on Y; and the lowest mode of the waves that double the cell, at q = (0, 1/2, 1), is 57 cm⁻¹, with 76% of its kinetic energy on Y and 24% on O. Under 40 cm⁻¹ the fit can be off by tens of cm⁻¹, and can hide a weak instability.", "At 600 K its phonons are strongly damped. Heat then also shifts their frequencies, which is left out, and can change the value by a third or more.", "A separate calculation of its harmonic spectrum, by frozen waves, found no imaginary mode at its own wavevectors.", "The remaining notes are on the crystal's structure and ground state.", "The crystal lies 26 meV per atom above another structure of this formula, one from the Materials Project in space group Pnma."]}, "run_times": {"this_property": ["Drawing of randomly displaced supercells: 2 s on 4 vCPUs (Intel Xeon).", "r²SCAN single point, 86 runs: from 7 s (30 atoms, 9 k-points) to 23 s (50 atoms, 9 k-points) on 4 vCPUs (AMD EPYC), summing to 22 min.", "r²SCAN single point, 14 runs (50 atoms): from 8 s (12 k-points) to 14 s (16 k-points) on 16 vCPUs (AMD EPYC), summing to 2.3 min.", "r²SCAN DFPT permittivity and Born charges with their ground state (10 atoms, 108 k-points, further k-points of its own for the field's response): 11 s on 4 vCPUs (AMD EPYC).", "phono3py and FourPhonon, phonon Boltzmann transport with three-phonon scattering and randomly sampled four-phonon processes, after a fit of force constants to given forces (10 atoms, 1,215 three-phonon q-points): 2.2 min on 16 vCPUs (AMD EPYC).", "Together these used 2.7 vCPU-hours."]}}